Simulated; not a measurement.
{"film": "amorphous In–Ga–Zn oxide (In:Ga:Zn = 2:1:1)", "defect": "a proton", "series": "Protons in whole cells of amorphous In–Ga–Zn oxides, from film to film", "method": "Plane-wave PAW DFT in our DFT code, at the one k-point (¼, ¼, ¼) and at the film's own fixed lattice. r²SCAN found the structures, with the middle of a smooth cutoff at 330 eV in the searches and then at 540 eV. HSE06, DD-PBE0 and HISS are single points at those structures, at 510 eV. DD-PBE0 has 1/ε∞ = 0.267 of exact exchange, by the film's calculated ε∞, and HISS is a double range-separated hybrid. An even number of electrons was relaxed without spin, and then tested for a lower magnetic state in r²SCAN, but not in the hybrids. \"HSE06, relaxed\" has each structure converged again in HSE06. The search alone was at the k-point (½, ½, ½). A site is named by the metals about its O in the perfect film. The proton was relaxed from three starts on every O, and from more on the lower ones, with no anneal of the film. The hydride was relaxed in holes throughout the cell, and again about the lowest. A minimum or a hop wasn't kept if its atoms that move over 0.5 Å are 20 or more, and form a chain across the cell, and so join their own images. A glass can relax for good when it's disturbed. So at low or limiting minima the defect was undone and the film relaxed, and any gain of over 0.05 eV was added back there, and at each minimum that is nearer to that film than to the first. That test can miss a gain, so a low site may still owe some of its depth to one. It can also find a gain that a form hadn't taken, which puts that form too high. At −1, H was also searched throughout the cell as a hydroxyl beside two electrons that metals trap, mostly by drawing two metals together as the O between them made way. That search was at (¼, ¼, ¼), and passed over any form whose undoing left the glass itself lower. Each such form has its own correction for images. It had no hops, so how fast it arises is unknown. Hops between those minima were then tried in rounds, the likeliest to carry the flow first, by nudged elastic bands or from guessed saddles, and each saddle was converged and relaxed down both sides. It gets the lesser of their gains, and lies no lower than either. A converged elastic band also joins its own ends, at its top, and a low one that failed to was run longer, with twice the images. A band can step over a narrow saddle or a gain, or pass through a minimum or a hop that spans the cell, and so may join its ends too low. The search paired only minima whose O lie within 3.5 Å in the perfect film, and tried at most two hops between two O. But the film can shift two O together, so a last stage also allowed pairs whose O lie further apart, and any hop that was guessed to be low. It tried those that were likely to lower the way across, in up to six rounds. The long-range barrier is the top of the lowest way that was found from a site to its own periodic image, over the cell's lowest site, without the zero-point energy. The diffusivity D is that of one defect in equilibrium on the whole periodic network, as the mean of three axes. The search aims at the lowest way in any direction, so D is often that of one channel, which repeats from cell to cell. Rates are from harmonic transition-state theory with quantum modes and no thermal expansion, times Skodje and Truhlar's tunnelling factor for a parabolic barrier. A prefactor is one saddle's rate divided by exp(−barrier/kT), so it includes the zero-point energy, which the barrier leaves out. Every method's rate has r²SCAN's prefactor, in which any other mode within 15 cm⁻¹ of zero counts as 15. The modes are the whole cell's, at the search's settings. A site's share of the time includes its vibrations' free energy, and a rate from the lowest site counts only for that site's share. Only the sites and saddles that matter most were converged at 540 eV, and have their own hybrids and modes. The rest keep the search's energies, moved as those moved on average, though a hybrid can reorder them by a few tenths of an eV. A linear fit of ours, of the hybrids' energies to interatomic distances, then picked any further minima of charge +1 that a hybrid might put under the lowest, and up to three of those were converged too. One was passed over if it lay in another relaxed film, or if its own or a neighbour's undoing showed a gain in r²SCAN, or by that fit one of over half its depth in a hybrid. No value is the fit's. It also picked saddles to converge, where their assumed heights made a hybrid's way across seem too low or too high. A step's free energy is never taken as lower than that of either end. Where unconverged minima more than halved D in that way, the weightiest were converged too. A missed hop would make D too low, and a missed deeper site too high. A real film also has rarer and deeper sites than one cell, and other defects that trap, so fewer defects should move more slowly there. A formation energy has the Fermi level at the same method's conduction edge, with the atoms at rest, counts O from ½O₂ and H from ½H₂, and has Kumagai and Oba's correction for a charge's images, as the mean over the cell's converged structures at that charge. The level is the Fermi level at which the lowest forms that were found at the two charges tie, wherever they lie in the cell. It's counted from that edge, so one in the gap is negative. D at the edge is for the Fermi level at the conduction edge, if the proton freely becomes the cell's lowest hydride or, where that was searched, its lowest hydroxyl beside two trapped electrons, which are assumed not to move. It counts H's own three modes in each. A hydride can in fact hop, which may raise it by several decades where the (+1/−1) level is in the gap, while a lower form at −1 would lower it. In, Ga and Zn count as bonded to O within 2.65, 2.35 and 2.5 Å, and to H within 2.45, 2.2 and 2.25. A bond to O is broken or made if it passes that by 0.15 Å on both sides.", "film's_making": "The film is modelled by 8 cubic, periodic and stoichiometric cells of 171 atoms, with no surface and no hydrogen of their own. A learned potential cooled each from a melt, at 10 K/ps from 1,900 to 700 K, at no pressure. r²SCAN relaxed the cells to zero pressure, though a cube keeps a shear stress of about 1 GPa, and aged them: it put a vacancy (neutral, and +2) or a proton at each O, or a hydride beside each metal atom, relaxed, undid that and relaxed again, and kept any form that was over 0.04 eV lower with no O–O or metal–metal bond. A wider search can still find lower ones. A sputtered or ALD film isn't made so, and its structure may differ.", "known_errors": "In six cells of different compositions, r²SCAN's search went on with more starts at every O and about 70% more hops, but within its limits on which minima it pairs. That moved the barrier by at most 0.04 eV (3%), and D at 300 °C by at most 0.4 of a decade. An anneal by a learned potential, of 32 ps at up to 900 K, then led to a deeper site in two, by 0.12 and 0.18 eV (9 and 15% of the barrier, and about a decade in D), or in all six, by up to 0.5, if changes that span the cell count. In 14 cells the lowest site and the two weightiest saddles were converged again in a cell eight times as large, in r²SCAN at the lower cutoff and with no new search. The heights of 27 saddles moved by 0.12 eV (root mean square; 9% of the mean barrier), and by up to 0.3, while 1 didn't converge. None of those cells was of lowered density. Some of a site's depth in a hybrid may be a gain of the film's that r²SCAN lacks. The remaining tests were of single hops in such films. At the full cutoff and with opposite finite differences, 12 hops' r²SCAN prefactors moved by 0.08 of a decade (root mean square; 20%), but the harmonic approximation itself wasn't tested. At the same structures, 31 r²SCAN barriers differed in VASP by 0.05 eV (root mean square; 6%). Against the RPA at the same structures, 36 barriers of defects with H were on average 12% lower in r²SCAN, and 7 to 8% in HSE06 and DD-PBE0, while HISS's scattered by 12%. For 24 of bare vacancies, the root mean square difference was 5% in HSE06 and DD-PBE0, 10% in r²SCAN and 14% in HISS.", "lab_check": "For H⁺ in crystalline In₂O₃, HSE06's diffusivity at 450 °C was 6 times the measured one, within our bar of 30 times, but its activation energy was 44% (0.21 eV) too high, which misses our bar of 25%. In amorphous InGaZnO₄, HSE06's diffusivity (a geometric mean of eight cells) was off from four measured ones by a factor of 12 (from the logarithms' root mean square), within the bar of 30, being about 12 times too low at 100 °C and 19 times too high at 400. Its activation energy was 54% (0.44 eV) over the slope through those four, which misses the bar of 25%, and the other methods' were 46 to 68% over. The search was widened after the first comparison, in which HSE06 had a factor of 14 and 61%. The four are from one study, by way of a later paper's figure, of films rich in H whose ratio we took to be 1:1:1, and don't lie on one line: deuterium's slope up to 200 °C is 0.89 eV, and H's from 300 °C is 1.29. In crystalline ZnO, where we set no bar as measured slopes disagree, HSE06's diffusivity at 300 °C was about 85 times two measured ones, which traps may lower. Models of films' anneals and transistors' drift that were built on like calculations have missed their tests against measurements.", "cell": {"name": "cell 4", "atoms": "In36 Ga18 Zn18 O99", "side_Å": 13.0, "film's_density_g/cm³": 6.1, "defects_per_cm³": "5e+20"}, "search": "444 relaxations and 366 tried hops (6 of them in the last stage) gave 341 minima and 274 saddles that were kept. Of those, 7 sites and 14 tops were converged at 540 eV and kept, which in r²SCAN at 300 °C have 90% of the defect's time and 74% of the resistance. The main ones are given.", "lowest_sites": [{"site": "O 90 (In4)", "hydrogen": [{"nearest_O_Å": 0.997, "next_O_Å": 1.73, "between_those_O_Å": 2.68, "nearest_O's_metals": "In at 2.20 Å (6 O), In at 2.29 Å (6 O), In at 2.34 Å (6 O)", "Bader_charge_e": 0.62}], "film's_change": {"furthest_move": "In by 2.27 Å", "move_over_0.5_Å": "2 In, 3 O and 3 Zn", "bonds_broken": "4 In–O, 1 Ga–O and 3 Zn–O", "bonds_made": "5 In–O and 2 Zn–O"}, "over_the_lowest_eV": {"r²SCAN": 0.0, "HSE06": 0.0, "DD-PBE0": 0.0, "HISS": 0.06, "HSE06, relaxed": 0.0}, "share_of_the_defect's_time_in_r²SCAN": {"100 °C": "13%", "400 °C": "8%"}}, {"site": "O 85 (In2Ga)", "hydrogen": [{"nearest_O_Å": 0.983, "next_O_Å": 1.94, "between_those_O_Å": 2.9, "nearest_O's_metals": "In at 2.11 Å (5 O), In at 2.43 Å (6 O)", "Bader_charge_e": 0.6}], "film's_change": {"furthest_move": "O by 1.38 Å", "move_over_0.5_Å": "2 O", "bonds_broken": "1 In–O and 1 Ga–O", "bonds_made": "1 In–O"}, "over_the_lowest_eV": {"r²SCAN": 0.02, "HSE06": 0.02, "DD-PBE0": 0.02, "HISS": 0.07, "HSE06, relaxed": 0.03}, "share_of_the_defect's_time_in_r²SCAN": {"100 °C": "73%", "400 °C": "55%"}}, {"site": "O 76 (GaZn3)", "hydrogen": [{"nearest_O_Å": 0.989, "next_O_Å": 1.73, "between_those_O_Å": 2.61, "nearest_O's_metals": "Ga at 1.87 Å (4 O), Zn at 1.89 Å (4 O)", "Bader_charge_e": 0.64}], "film's_change": {"furthest_move": "O by 0.96 Å", "move_over_0.5_Å": "1 O and 2 Zn", "bonds_broken": "2 Zn–O", "bonds_made": "1 Zn–O"}, "over_the_lowest_eV": {"r²SCAN": 0.13, "HSE06": 0.02, "DD-PBE0": 0.0, "HISS": 0.0, "HSE06, relaxed": 0.03}, "share_of_the_defect's_time_in_r²SCAN": {"100 °C": "1%", "400 °C": "3%"}}], "lowest_way_across_in_r²SCAN": {"steps": 29, "sites": "O 120 (In2Zn2), O 138 (In3Zn), O 83 (In2Ga), O 131 (In3), O 107 (In3Ga), O 127 (In3), O 77 (In2Zn2), O 125 (In3), O 120 (In2Zn2)"}, "limiting_steps": [{"step": "the proton moves to another O, with its O–H bond whole at the top", "top": "a saddle", "sites": ["In2Ga", "In3Zn"], "H_moves_Å": 3.25, "film's_change": {"furthest_move": "O by 0.65 Å", "move_over_0.5_Å": "1 O and 1 In", "bonds_broken": "1 In–O and 1 Zn–O"}, "hydrogen": [{"nearest_O_Å": 0.965, "next_O_Å": 2.42, "between_those_O_Å": 2.97, "nearest_O's_metals": "Ga at 1.94 Å (4 O), In at 2.10 Å (4 O)", "Bader_charge_e": 0.55}], "atoms_within_3.5_Å_of_the_moving_H_xyz": "H 0.00 0.00 0.00; O 0.73 0.36 -0.52; O -0.25 0.88 2.24; Ga 0.37 2.23 -0.86; In 2.36 -0.02 0.75; In -2.37 0.32 -0.65; O -1.87 -1.64 0.25; O -1.46 2.14 -0.73; In -1.49 -0.88 2.18; O -1.72 -0.48 -2.50; O 2.33 -2.04 1.18; O -2.93 0.64 1.56", "imaginary_wavenumber_cm⁻¹": 362, "over_the_lowest_site_eV": {"r²SCAN": 1.15, "HSE06": 1.08, "DD-PBE0": 1.07, "HISS": 1.15}, "prefactor_from_r²SCAN's_lowest_site_THz": {"100 °C": 81.0, "200 °C": 85.0, "300 °C": 90.0, "400 °C": 94.0}, "share_of_the_network's_resistance_in_r²SCAN": {"100 °C": "26%", "400 °C": "9%"}, "notes": ["Converging it again in HSE06 moved an atom by 0.7 Å, to another structure, so that has no value."]}, {"step": "the proton moves to another O, with its O–H bond whole at the top", "top": "a saddle", "sites": ["In3Zn", "In2Ga"], "H_moves_Å": 3.3, "film's_change": {"furthest_move": "O by 1.14 Å", "move_over_0.5_Å": "8 O, 4 In and 1 Zn", "bonds_broken": "3 In–O and 1 Zn–O", "bonds_made": "4 In–O and 1 Zn–O"}, "hydrogen": [{"nearest_O_Å": 0.966, "next_O_Å": 2.39, "between_those_O_Å": 2.94, "nearest_O's_metals": "Ga at 1.96 Å (4 O), In at 2.09 Å (4 O)", "Bader_charge_e": 0.55}], "atoms_within_3.5_Å_of_the_moving_H_xyz": "H 0.00 0.00 0.00; O 0.71 0.39 -0.52; O -0.24 0.84 2.22; Ga 0.27 2.28 -0.75; In 2.34 0.01 0.73; In -2.38 0.38 -0.61; O -1.88 -1.62 0.23; O -1.47 2.16 -0.19; In -1.47 -0.92 2.19; O -1.76 -0.33 -2.50; O 2.36 -2.02 1.14; O -2.95 0.59 1.59; O 0.28 2.31 -2.60", "imaginary_wavenumber_cm⁻¹": 344, "over_the_lowest_site_eV": {"r²SCAN": 1.11, "HSE06": 1.0, "DD-PBE0": 0.98, "HISS": 0.99, "HSE06, relaxed": 1.01}, "prefactor_from_r²SCAN's_lowest_site_THz": {"100 °C": 22.0, "200 °C": 25.0, "300 °C": 28.0, "400 °C": 31.0}, "share_of_the_network's_resistance_in_r²SCAN": {"100 °C": "20%", "400 °C": "5%"}}, {"step": "the proton moves to another O", "top": "a saddle", "sites": ["In2Ga", "In3"], "H_moves_Å": 1.5, "film's_change": {"furthest_move": "O by 0.39 Å", "bonds_made": "1 In–O"}, "hydrogen": [{"nearest_O_Å": 1.118, "next_O_Å": 1.36, "between_those_O_Å": 2.41, "nearest_O's_metals": "In at 2.10 Å (6 O), In at 2.15 Å (5 O), In at 2.27 Å (5 O)", "Bader_charge_e": 0.6}], "atoms_within_3.5_Å_of_the_moving_H_xyz": "H 0.00 0.00 0.00; O 0.54 0.87 -0.45; O -0.65 -0.63 1.02; In -1.16 1.85 0.27; In 1.16 -1.95 0.79; O 0.25 -2.15 -1.29; O -2.36 0.47 -0.84; In 1.77 1.31 1.40; O 2.67 -0.46 0.59; In -2.69 -1.02 0.68; In 1.34 1.38 -2.38; In -1.55 -1.05 -2.49; O 0.61 3.13 1.10; O 0.23 -0.27 -3.45", "imaginary_wavenumber_cm⁻¹": 667, "over_the_lowest_site_eV": {"r²SCAN": 1.16, "HSE06": 1.24, "DD-PBE0": 1.25, "HISS": 1.42, "HSE06, relaxed": 1.26}, "prefactor_from_r²SCAN's_lowest_site_THz": {"100 °C": 770.0, "200 °C": 340.0, "300 °C": 210.0, "400 °C": 150.0}, "share_of_the_network's_resistance_in_r²SCAN": {"100 °C": "9%", "400 °C": "10%"}}, {"step": "the proton moves to another O", "top": "a saddle", "sites": ["In3", "In2Zn2"], "H_moves_Å": 2.27, "film's_change": {"furthest_move": "In by 0.59 Å", "move_over_0.5_Å": "1 In"}, "hydrogen": [{"nearest_O_Å": 1.2, "next_O_Å": 1.23, "between_those_O_Å": 2.36, "nearest_O's_metals": "In at 2.12 Å (5 O), In at 2.13 Å (6 O), In at 2.19 Å (6 O)", "Bader_charge_e": 0.61}], "atoms_within_3.5_Å_of_the_moving_H_xyz": "H 0.00 0.00 0.00; O 0.10 1.11 0.45; O -0.63 -0.93 -0.49; In -1.98 0.76 0.37; Zn 0.38 -1.28 -2.14; Zn 1.86 -1.69 0.97; O 2.53 0.10 1.35; In 0.79 2.67 -0.82; In 1.19 1.44 2.33; O 1.76 -2.26 -0.88; O -2.07 0.61 2.40; O -2.91 0.27 -1.44; In -2.01 -2.58 -0.48; O 0.61 -2.21 2.41; In -0.98 -0.99 3.16; O -2.00 -2.31 1.66", "imaginary_wavenumber_cm⁻¹": 914, "over_the_lowest_site_eV": {"r²SCAN": 1.12, "HSE06": 1.14, "DD-PBE0": 1.15, "HISS": 1.31, "HSE06, relaxed": 1.16}, "prefactor_from_r²SCAN's_lowest_site_THz": {"100 °C": 440.0, "200 °C": 160.0, "300 °C": 87.0, "400 °C": 59.0}, "share_of_the_network's_resistance_in_r²SCAN": {"100 °C": "0%", "400 °C": "0%"}, "sets_the_barrier_in": ["r²SCAN", "HSE06", "DD-PBE0", "HSE06, relaxed"]}, {"step": "the proton moves to another O", "top": "a saddle", "sites": ["In2Zn", "In2Zn2"], "H_moves_Å": 2.28, "film's_change": {"furthest_move": "O by 1.10 Å", "move_over_0.5_Å": "3 O and 1 Zn", "bonds_broken": "1 In–O, 1 Ga–O and 4 Zn–O", "bonds_made": "2 In–O and 1 Zn–O"}, "hydrogen": [{"nearest_O_Å": 1.158, "next_O_Å": 1.3, "between_those_O_Å": 2.42, "nearest_O's_metals": "Zn at 2.02 Å (4 O), Zn at 2.06 Å (5 O), In at 2.09 Å (6 O)", "Bader_charge_e": 0.6}], "atoms_within_3.5_Å_of_the_moving_H_xyz": "H 0.00 0.00 0.00; O 0.67 -0.24 -0.91; O -0.65 -0.14 1.11; In -0.55 -1.94 -0.83; In 0.53 1.27 2.00; Zn 2.52 0.15 -0.20; O 0.25 2.66 0.40; Zn 0.87 0.96 -2.58; O -2.42 -1.08 -1.24; Zn -1.78 -1.33 2.15; O -0.63 -2.84 1.13; O -1.03 1.57 -2.56; O 2.61 1.30 1.32; In -1.44 2.89 -0.85; O -2.83 1.80 0.32; O 2.60 1.56 -1.65", "imaginary_wavenumber_cm⁻¹": 778, "over_the_lowest_site_eV": {"r²SCAN": 1.14, "HSE06": 1.15, "DD-PBE0": 1.17, "HISS": 1.39}, "prefactor_from_r²SCAN's_lowest_site_THz": {"100 °C": 2900.0, "200 °C": 1100.0, "300 °C": 650.0, "400 °C": 450.0}, "share_of_the_network's_resistance_in_r²SCAN": {"100 °C": "0%", "400 °C": "0%"}, "sets_the_barrier_in": ["HISS"], "notes": ["Converging it again in HSE06 moved an atom by 0.9 Å, to another structure, so that has no value."]}], "long-range_barrier_eV": {"r²SCAN": 1.12, "HSE06": 1.14, "DD-PBE0": 1.15, "HISS": 1.39, "HSE06, relaxed": 1.16}, "its_range_across_methods": {"eV": 0.28, "percent_of_their_mean": 23}, "that_barrier_plus_the_lowest_site's_formation_energy_eV": {"r²SCAN": -0.24, "HSE06": -0.05, "DD-PBE0": 0.32, "HISS": 0.43, "HSE06, relaxed": 0.01}, "level_(+1/−1)_between_the_lowest_forms,_with_H⁻_alone_at_−1,_from_the_conduction_edge_eV": {"r²SCAN": 1.06, "HSE06": 0.91, "DD-PBE0": 0.54, "HISS": 0.59, "HSE06, relaxed": 0.87}, "that_level_with_the_lower_of_H⁻_and_a_hydroxyl_beside_two_trapped_electrons_eV": {"r²SCAN": 0.87, "HSE06": 0.64, "DD-PBE0": 0.27, "HISS": 0.35, "HSE06, relaxed": 0.55}, "methods_agree_on_that_one's_sign": true, "diffusivity": {"100 °C": {"log10_of_D_in_cm²/s": {"r²SCAN": -16.5, "HSE06": -16.6, "DD-PBE0": -16.7, "HISS": -18.7, "HSE06, relaxed": -16.6}, "range_in_decades": 2.2, "log10_of_D_at_the_edge": "the same", "proton's_over_deuteron's_in_r²SCAN": 2.0}, "200 °C": {"log10_of_D_in_cm²/s": {"r²SCAN": -13.5, "HSE06": -13.6, "DD-PBE0": -13.8, "HISS": -15.2, "HSE06, relaxed": -13.7}, "range_in_decades": 1.7, "log10_of_D_at_the_edge": "the same", "proton's_over_deuteron's_in_r²SCAN": 1.8}, "300 °C": {"log10_of_D_in_cm²/s": {"r²SCAN": -11.6, "HSE06": -11.7, "DD-PBE0": -11.8, "HISS": -12.9, "HSE06, relaxed": -11.8}, "range_in_decades": 1.3, "log10_of_D_at_the_edge": "the same", "proton's_over_deuteron's_in_r²SCAN": 1.7}, "400 °C": {"log10_of_D_in_cm²/s": {"r²SCAN": -10.3, "HSE06": -10.4, "DD-PBE0": -10.5, "HISS": -11.3, "HSE06, relaxed": -10.4}, "range_in_decades": 1.0, "log10_of_D_at_the_edge": "the same", "proton's_over_deuteron's_in_r²SCAN": 1.6}}, "Arrhenius_fit_of_D": {"activation_energy_eV": {"r²SCAN": 1.03, "HSE06": 1.03, "DD-PBE0": 1.04, "HISS": 1.23, "HSE06, relaxed": 1.03}, "log10_of_D0_in_cm²/s": {"r²SCAN": -2.5, "HSE06": -2.7, "DD-PBE0": -2.7, "HISS": -2.1, "HSE06, relaxed": -2.7}}, "notes": ["The defect was undone at 66 minima of charge +1, and the film gained under 0.05 eV at each.", "At 2 of the converged sites and tops the run in relaxed HSE06 failed or moved away, so the HSE06 single point stands in, plus the others' mean change on relaxing."], "run_times": ["rough r²SCAN relaxations of a search, in our DFT code (171 atoms): 25 s on 8 vCPUs (AMD EPYC).", "rough r²SCAN searches for saddles, from guesses or nudged elastic bands, with their descents, in our DFT code, 109 runs (172 atoms): 32 to 137 s each on one H200.", "rough r²SCAN searches for saddles, from guesses or nudged elastic bands, with their descents, in our DFT code, 11 runs (172 atoms): 38 to 72 s each on one H100.", "rough r²SCAN relaxations of a search, in our DFT code, 69 runs (171 atoms): 8 to 21 s each on one H200.", "rough r²SCAN relaxations of a search, in our DFT code, 2 runs (171 atoms): 10 to 13 s each on one H100.", "rough r²SCAN nudged elastic bands with twice the images, and their saddles and descents, in our DFT code, 3 runs (172 atoms): 62 to 76 s each on one H200.", "rough r²SCAN searches for saddles, from guesses or nudged elastic bands, with their descents, in our DFT code, 6 runs (172 atoms): 321 to 614 s each on 8 vCPUs (AMD EPYC, Intel Xeon).", "r²SCAN relaxation and single point, in our DFT code, 7 runs (172 atoms): 14 to 19 s each on one H200.", "single points in HSE06, DD-PBE0, HISS, with the search for lower states, in our DFT code, 19 runs (172 atoms): 38 to 59 s each on one H200.", "HSE06 relaxation and single point, in our DFT code, 7 runs (172 atoms): 22 to 28 s each on one H200.", "the whole cell's rough r²SCAN force constants, by finite differences, in our DFT code, 19 runs (172 atoms): 130 to 260 s each on one H200.", "r²SCAN saddle search and single point, in our DFT code, 12 runs (172 atoms): 13 to 21 s each on one H200.", "HSE06 saddle search and single point, in our DFT code, 12 runs (172 atoms): 29 to 45 s each on one H200.", "the molecule H₂ in each method, in our DFT code (2 atoms): 179 s on 8 vCPUs (AMD EPYC).", "r²SCAN saddle search and single point, in our DFT code, 2 runs (172 atoms): 245 to 247 s each on 8 vCPUs (AMD EPYC).", "single points in HSE06, DD-PBE0, HISS, with the search for lower states, in our DFT code, 2 runs (172 atoms): 47 to 51 s each on one H100.", "HSE06 saddle search and single point, in our DFT code, 2 runs (172 atoms): 42 to 99 s each on one H100.", "the whole cell's rough r²SCAN force constants, by finite differences, in our DFT code, 2 runs (172 atoms): 141 to 205 s each on one H100."]}